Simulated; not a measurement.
{"material": "amorphous Mg₀.₇Y₀.₃O₁.₁₅ on 4H-SiC", "family": "amorphous insulators on GaN and silicon carbide", "design": {"channel": "4H-SiC", "host": "Mg", "guest": "Y", "share": 0.3, "nitrogen": 0}, "what": "one periodic stack of amorphous Mg₀.₇Y₀.₃O₁.₁₅ and 4H-SiC(0001), with two interfaces", "formula": "Mg37Y16C120H24O73Si120", "method": "Quenched from the melt with the learned potential PET-MAD, and partly relaxed in r²SCAN with the channel's inner planes held. The barriers use this stack's line-up, HSE06 edges for the channel, and dielectric-dependent PBE0 edges for the vibrating glass. The channel is two mirrored halves, whose backs are capped with hydrogen and face each other across a gap.", "check_against_measurements": {"summary": "Barriers for holes were compared with 18 photoemission values from three groups, mostly of simple oxides on GaN. A change of insulator within one group's values was 0.63 eV off, against 1.03 eV for predicting no change, but among the metal oxides alone it was hardly better than predicting no change. Barriers for electrons failed the same check (1.6 eV off, no better than no change), and oxynitrides, the interface's own dipole and the other properties are unchecked.", "properties": {"barrier for holes": {"bar": "missed, with an error in a change of 0.63 eV, where 0.5 was allowed and predicting no change gives 1.03", "least_change_taken_as_resolved": "0.65 eV"}}, "failed": {"barrier for electrons": "an error in a change of 1.63 eV, against a bar of 0.50 and 1.60 for predicting no change"}}, "known_limit": "Against 12 measured cases on GaN and SiC, ten of this method's conduction edges were within about 0.8 eV, as often high as low. MgO's was about 3 eV too low, and that of an oxide of Al and Ti 1.5 eV too high. So a change in the barrier for electrons between insulators was no better than predicting none.", "caveats": ["By our own rule, a cell is partly crystallised if its cations' strongest Bragg peak is over half a perfect crystal's. Glassy ones have 0.15 to 0.4 of it, and some lie between.", "The hybrid's gaps of these glasses can miss those of real films by about 2 eV either way. Silica's is 9.9 eV against a measured 8.9 (Afanas'ev and Stesmans, 2000), and MgO's barriers on GaN are 2.3 eV for holes and 0.1 for electrons, against a measured 1.2 and 2.8 (Supardan and colleagues, 2019)."], "why_null": "On GaN, this method put the conduction edge about 3 eV too low for MgO, and 1.5 eV too high for an oxide of Al and Ti, so it gives no barrier for electrons for insulators like those.", "quench_ps": 13.8, "partly_crystallised": false, "strongest_bragg_peak_of_the_cations": 0.219, "barriers_ev": {"electrons": null, "holes": 2.209}, "r2scan_gap_at_one_k_point_ev": 2.628, "largest_force_left_ev_angstrom": 0.078, "structure_from_learned_potential": {"lattice_angstrom": [[9.228, 5.328, 0.0], [-9.228, 5.328, 0.0], [0.0, 0.0, 46.108]], "sites_fractional": [["Si", 0.0016, 0.5031, 0.5941], ["Si", 0.1635, 0.8374, 0.5948], ["Si", 0.9985, 0.0014, 0.5952], ["Si", 0.1671, 0.3355, 0.5952], ["Si", 0.3345, 0.6742, 0.5958], ["Si", 0.3343, 0.1724, 0.5955], ["Si", 0.4999, 0.5003, 0.5946], ["Si", 0.6677, 0.8376, 0.5936], ["Si", 0.5022, 0.0053, 0.5945], ["Si", 0.6677, 0.3373, 0.5949], ["Si", 0.8347, 0.6693, 0.5941], ["Si", 0.8365, 0.1725, 0.5932], ["C", 0.1681, 0.672, 0.5814], ["C", 0.3336, 0.004, 0.582], ["C", 0.1667, 0.1684, 0.5816], ["C", 0.3341, 0.5047, 0.5821], ["C", 0.5008, 0.8378, 0.5809], ["C", 0.4999, 0.3354, 0.5808], ["C", 0.6664, 0.6685, 0.5812], ["C", 0.8342, 0.003, 0.5805], ["C", 0.6672, 0.1703, 0.5807], ["C", 0.8342, 0.5025, 0.5808], ["C", 0.9992, 0.8362, 0.5805], ["C", 0.0033, 0.3376, 0.5803], ["Si", 0.1671, 0.6677, 0.5401], ["Si", 0.3333, 0.0008, 0.5402], ["Si", 0.1666, 0.1668, 0.5402], ["Si", 0.3333, 0.5009, 0.5403], ["Si", 0.4999, 0.834, 0.5398], ["Si", 0.4997, 0.3335, 0.5399], ["Si", 0.6664, 0.6667, 0.5399], ["Si", 0.8336, 0.0003, 0.5397], ["Si", 0.6665, 0.1672, 0.5397], ["Si", 0.8333, 0.5003, 0.5398], ["Si", 0.9999, 0.8337, 0.5397], ["Si", 0.0008, 0.3341, 0.5396], ["C", 0.1667, 0.5, 0.5262], ["C", 0.3333, 0.8333, 0.5262], ["C", 0.1667, 1.0, 0.5262], ["C", 0.3333, 0.3333, 0.5262], ["C", 0.5, 0.6667, 0.5262], ["C", 0.5, 0.1667, 0.5262], ["C", 0.6667, 0.5, 0.5262], ["C", 0.8333, 0.8333, 0.5262], ["C", 0.6667, 1.0, 0.5262], ["C", 0.8333, 0.3333, 0.5262], ["C", 0.0, 0.6667, 0.5262], ["C", 0.0, 0.1667, 0.5262], ["Si", 0.1667, 0.5, 0.4851], ["Si", 0.3333, 0.8333, 0.4851], ["Si", 0.1667, 1.0, 0.4851], ["Si", 0.3333, 0.3333, 0.4851], ["Si", 0.5, 0.6667, 0.4851], ["Si", 0.5, 0.1667, 0.4851], ["Si", 0.6667, 0.5, 0.4851], ["Si", 0.8333, 0.8333, 0.4851], ["Si", 0.6667, 1.0, 0.4851], ["Si", 0.8333, 0.3333, 0.4851], ["Si", 0.0, 0.6667, 0.4851], ["Si", 0.0, 0.1667, 0.4851], ["C", 0.1667, 0.6667, 0.4715], ["C", 0.3333, 0.0, 0.4715], ["C", 0.1667, 0.1667, 0.4715], ["C", 0.3333, 0.5, 0.4715], ["C", 0.5, 0.8333, 0.4715], ["C", 0.5, 0.3333, 0.4715], ["C", 0.6667, 0.6667, 0.4715], ["C", 0.8333, 0.0, 0.4715], ["C", 0.6667, 0.1667, 0.4715], ["C", 0.8333, 0.5, 0.4715], ["C", 0.0, 0.8333, 0.4715], ["C", 0.0, 0.3333, 0.4715], ["Si", 0.1667, 0.6667, 0.4305], ["Si", 0.3333, 0.0, 0.4305], ["Si", 0.1667, 0.1667, 0.4305], ["Si", 0.3333, 0.5, 0.4305], ["Si", 0.5, 0.8333, 0.4305], ["Si", 0.5, 0.3333, 0.4305], ["Si", 0.6667, 0.6667, 0.4305], ["Si", 0.8333, 0.0, 0.4305], ["Si", 0.6667, 0.1667, 0.4305], ["Si", 0.8333, 0.5, 0.4305], ["Si", 0.0, 0.8333, 0.4305], ["Si", 0.0, 0.3333, 0.4305], ["C", 1.0, 0.5, 0.417], ["C", 0.1667, 0.8333, 0.417], ["C", 0.0, 0.0, 0.417], ["C", 0.1667, 0.3333, 0.417], ["C", 0.3333, 0.6667, 0.417], ["C", 0.3333, 0.1667, 0.417], ["C", 0.5, 0.5, 0.417], ["C", 0.6667, 0.8333, 0.417], ["C", 0.5, 1.0, 0.417], ["C", 0.6667, 0.3333, 0.417], ["C", 0.8333, 0.6667, 0.417], ["C", 0.8333, 0.1667, 0.417], ["Si", 1.0, 0.5, 0.3759], ["Si", 0.1667, 0.8333, 0.3759], ["Si", 0.0, 0.0, 0.3759], ["Si", 0.1667, 0.3333, 0.3759], ["Si", 0.3333, 0.6667, 0.3759], ["Si", 0.3333, 0.1667, 0.3759], ["Si", 0.5, 0.5, 0.3759], ["Si", 0.6667, 0.8333, 0.3759], ["Si", 0.5, 1.0, 0.3759], ["Si", 0.6667, 0.3333, 0.3759], ["Si", 0.8333, 0.6667, 0.3759], ["Si", 0.8333, 0.1667, 0.3759], ["C", 0.1667, 0.6667, 0.3622], ["C", 0.3333, 0.0, 0.3622], ["C", 0.1667, 0.1667, 0.3622], ["C", 0.3333, 0.5, 0.3622], ["C", 0.5, 0.8333, 0.3622], ["C", 0.5, 0.3333, 0.3622], ["C", 0.6667, 0.6667, 0.3622], ["C", 0.8333, 0.0, 0.3622], ["C", 0.6667, 0.1667, 0.3622], ["C", 0.8333, 0.5, 0.3622], ["C", 0.0, 0.8333, 0.3622], ["C", 0.0, 0.3333, 0.3622], ["H", 0.1667, 0.6667, 0.339], ["H", 0.3333, 0.0, 0.339], ["H", 0.1667, 0.1667, 0.339], ["H", 0.3333, 0.5, 0.339], ["H", 0.5, 0.8333, 0.339], ["H", 0.5, 0.3333, 0.339], ["H", 0.6667, 0.6667, 0.339], ["H", 0.8333, 0.0, 0.339], ["H", 0.6667, 0.1667, 0.339], ["H", 0.8333, 0.5, 0.339], ["H", 0.0, 0.8333, 0.339], ["H", 0.0, 0.3333, 0.339], ["Si", 0.9965, 0.4996, 0.0002], ["Si", 0.1645, 0.8316, 0.999], ["Si", 0.9962, 0.997, 0.0018], ["Si", 0.1645, 0.3329, 0.0004], ["Si", 0.3284, 0.6614, 0.9987], ["Si", 0.3298, 0.1665, 0.9994], ["Si", 0.4945, 0.4982, 0.0004], ["Si", 0.6589, 0.8315, 0.9993], ["Si", 0.4976, 0.0026, 0.9993], ["Si", 0.6631, 0.3336, 0.0005], ["Si", 0.8301, 0.6667, 0.0013], ["Si", 0.8269, 0.1645, 0.9997], ["C", 0.1649, 0.6657, 0.013], ["C", 0.3306, 0.9998, 0.0127], ["C", 0.1641, 0.1661, 0.0138], ["C", 0.3295, 0.4987, 0.0139], ["C", 0.4939, 0.8325, 0.0126], ["C", 0.4961, 0.3322, 0.0136], ["C", 0.6622, 0.6668, 0.0133], ["C", 0.8275, 0.9978, 0.0132], ["C", 0.6632, 0.1663, 0.0135], ["C", 0.8302, 0.4992, 0.0141], ["C", 0.999, 0.8319, 0.0141], ["C", 0.9958, 0.331, 0.013], ["Si", 0.1667, 0.6668, 0.0543], ["Si", 0.3329, 0.9999, 0.0542], ["Si", 0.1667, 0.1669, 0.0548], ["Si", 0.3326, 0.5, 0.0548], ["Si", 0.4987, 0.8331, 0.0542], ["Si", 0.4992, 0.333, 0.0546], ["Si", 0.6658, 0.6669, 0.0546], ["Si", 0.832, 0.9995, 0.0546], ["Si", 0.666, 0.1665, 0.0546], ["Si", 0.8329, 0.4998, 0.0549], ["Si", 0.0003, 0.8329, 0.0549], ["Si", 0.9992, 0.3328, 0.0545], ["C", 0.1667, 0.5, 0.0681], ["C", 0.3333, 0.8333, 0.0681], ["C", 0.1667, 1.0, 0.0681], ["C", 0.3333, 0.3333, 0.0681], ["C", 0.5, 0.6667, 0.0681], ["C", 0.5, 0.1667, 0.0681], ["C", 0.6667, 0.5, 0.0681], ["C", 0.8333, 0.8333, 0.0681], ["C", 0.6667, 1.0, 0.0681], ["C", 0.8333, 0.3333, 0.0681], ["C", 0.0, 0.6667, 0.0681], ["C", 0.0, 0.1667, 0.0681], ["Si", 0.1667, 0.5, 0.1092], ["Si", 0.3333, 0.8333, 0.1092], ["Si", 0.1667, 1.0, 0.1092], ["Si", 0.3333, 0.3333, 0.1092], ["Si", 0.5, 0.6667, 0.1092], ["Si", 0.5, 0.1667, 0.1092], ["Si", 0.6667, 0.5, 0.1092], ["Si", 0.8333, 0.8333, 0.1092], ["Si", 0.6667, 1.0, 0.1092], ["Si", 0.8333, 0.3333, 0.1092], ["Si", 0.0, 0.6667, 0.1092], ["Si", 0.0, 0.1667, 0.1092], ["C", 0.1667, 0.6667, 0.1229], ["C", 0.3333, 0.0, 0.1229], ["C", 0.1667, 0.1667, 0.1229], ["C", 0.3333, 0.5, 0.1229], ["C", 0.5, 0.8333, 0.1229], ["C", 0.5, 0.3333, 0.1229], ["C", 0.6667, 0.6667, 0.1229], ["C", 0.8333, 0.0, 0.1229], ["C", 0.6667, 0.1667, 0.1229], ["C", 0.8333, 0.5, 0.1229], ["C", 0.0, 0.8333, 0.1229], ["C", 0.0, 0.3333, 0.1229], ["Si", 0.1667, 0.6667, 0.1638], ["Si", 0.3333, 0.0, 0.1638], ["Si", 0.1667, 0.1667, 0.1638], ["Si", 0.3333, 0.5, 0.1638], ["Si", 0.5, 0.8333, 0.1638], ["Si", 0.5, 0.3333, 0.1638], ["Si", 0.6667, 0.6667, 0.1638], ["Si", 0.8333, 0.0, 0.1638], ["Si", 0.6667, 0.1667, 0.1638], ["Si", 0.8333, 0.5, 0.1638], ["Si", 0.0, 0.8333, 0.1638], ["Si", 0.0, 0.3333, 0.1638], ["C", 1.0, 0.5, 0.1774], ["C", 0.1667, 0.8333, 0.1774], ["C", 0.0, 0.0, 0.1774], ["C", 0.1667, 0.3333, 0.1774], ["C", 0.3333, 0.6667, 0.1774], ["C", 0.3333, 0.1667, 0.1774], ["C", 0.5, 0.5, 0.1774], ["C", 0.6667, 0.8333, 0.1774], ["C", 0.5, 1.0, 0.1774], ["C", 0.6667, 0.3333, 0.1774], ["C", 0.8333, 0.6667, 0.1774], ["C", 0.8333, 0.1667, 0.1774], ["Si", 1.0, 0.5, 0.2184], ["Si", 0.1667, 0.8333, 0.2184], ["Si", 0.0, 0.0, 0.2184], ["Si", 0.1667, 0.3333, 0.2184], ["Si", 0.3333, 0.6667, 0.2184], ["Si", 0.3333, 0.1667, 0.2184], ["Si", 0.5, 0.5, 0.2184], ["Si", 0.6667, 0.8333, 0.2184], ["Si", 0.5, 1.0, 0.2184], ["Si", 0.6667, 0.3333, 0.2184], ["Si", 0.8333, 0.6667, 0.2184], ["Si", 0.8333, 0.1667, 0.2184], ["C", 0.1667, 0.6667, 0.2321], ["C", 0.3333, 0.0, 0.2321], ["C", 0.1667, 0.1667, 0.2321], ["C", 0.3333, 0.5, 0.2321], ["C", 0.5, 0.8333, 0.2321], ["C", 0.5, 0.3333, 0.2321], ["C", 0.6667, 0.6667, 0.2321], ["C", 0.8333, 0.0, 0.2321], ["C", 0.6667, 0.1667, 0.2321], ["C", 0.8333, 0.5, 0.2321], ["C", 0.0, 0.8333, 0.2321], ["C", 0.0, 0.3333, 0.2321], ["H", 0.1667, 0.6667, 0.2553], ["H", 0.3333, 0.0, 0.2553], ["H", 0.1667, 0.1667, 0.2553], ["H", 0.3333, 0.5, 0.2553], ["H", 0.5, 0.8333, 0.2553], ["H", 0.5, 0.3333, 0.2553], ["H", 0.6667, 0.6667, 0.2553], ["H", 0.8333, 0.0, 0.2553], ["H", 0.6667, 0.1667, 0.2553], ["H", 0.8333, 0.5, 0.2553], ["H", 0.0, 0.8333, 0.2553], ["H", 0.0, 0.3333, 0.2553], ["O", 0.9464, 0.4265, 0.8523], ["Y", 0.8018, 0.2691, 0.7087], ["O", 0.5464, 0.5245, 0.7325], ["O", 0.044, 0.031, 0.7778], ["O", 0.1392, 0.0102, 0.9114], ["Mg", 0.473, 0.8305, 0.9448], ["O", 0.8049, 0.8503, 0.9002], ["Mg", 0.6885, 0.6522, 0.882], ["O", 0.8449, 0.5836, 0.6836], ["O", 0.3963, 0.8593, 0.9072], ["Mg", 0.7095, 0.6993, 0.7545], ["O", 0.5213, 0.5257, 0.9061], ["O", 0.9961, 0.501, 0.9648], ["O", 0.1618, 0.8819, 0.8062], ["Mg", 0.3242, 0.3627, 0.6563], ["Mg", 0.5329, 0.6926, 0.7098], ["Mg", 0.291, 0.6481, 0.7634], ["O", 0.9949, 0.9952, 0.9664], ["O", 0.1688, 0.5051, 0.9026], ["Mg", 0.3101, 0.86, 0.7134], ["O", 0.2753, 0.9627, 0.744], ["O", 0.879, 0.1568, 0.74], ["Y", 0.823, 0.193, 0.8281], ["Mg", 0.2499, 0.6919, 0.882], ["Y", 0.5382, 0.7875, 0.822], ["O", 0.1648, 0.3318, 0.6308], ["Mg", 0.9728, 0.7506, 0.706], ["Y", 0.6638, 0.9967, 0.7623], ["Mg", 0.1481, 0.1504, 0.9446], ["O", 0.8658, 0.6342, 0.8068], ["Mg", 0.1964, 0.5726, 0.6938], ["O", 0.1662, 0.3335, 0.9644], ["Y", 0.3197, 0.0025, 0.9312], ["Y", 0.3976, 0.0351, 0.7931], ["Mg", 0.6804, 0.5082, 0.6546], ["O", 0.3478, 0.696, 0.6316], ["O", 0.2751, 0.2341, 0.6929], ["O", 0.5067, 0.0102, 0.6311], ["Y", 0.6616, 0.5041, 0.9381], ["O", 0.66, 0.3398, 0.6301], ["O", 0.4507, 0.254, 0.7691], ["O", 0.6478, 0.1663, 0.7977], ["O", 0.1508, 0.7342, 0.6855], ["O", 0.841, 0.1787, 0.6283], ["Y", 0.1629, 0.0312, 0.6641], ["O", 0.5125, 0.1726, 0.9055], ["Mg", 0.4974, 0.0206, 0.8757], ["Mg", 0.1, 0.8978, 0.7644], ["Mg", 0.3199, 0.8499, 0.6518], ["O", 0.7451, 0.067, 0.6858], ["Y", 0.4192, 0.1719, 0.7208], ["O", 0.3982, 0.0847, 0.8458], ["Mg", 0.4975, 0.66, 0.6504], ["O", 0.163, 0.8268, 0.9631], ["Mg", 0.3366, 0.4152, 0.7173], ["O", 0.258, 0.2992, 0.8771], ["O", 0.8384, 0.3301, 0.9127], ["O", 0.8376, 0.6703, 0.6298], ["O", 0.6674, 0.8417, 0.6297], ["O", 0.1016, 0.5992, 0.7788], ["O", 0.5918, 0.3163, 0.6883], ["O", 0.0153, 0.954, 0.8544], ["Mg", 0.9858, 0.3261, 0.8874], ["Mg", 0.7847, 0.9431, 0.8654], ["O", 0.7055, 0.7504, 0.845], ["O", 0.9918, 0.9897, 0.6307], ["Mg", 0.0005, 0.3362, 0.6493], ["O", 0.8172, 0.1636, 0.9635], ["O", 0.2732, 0.4314, 0.7574], ["O", 0.6477, 0.8379, 0.9633], ["O", 0.3382, 0.182, 0.6319], ["Mg", 0.077, 0.1199, 0.8834], ["Y", 0.3235, 0.4832, 0.9292], ["Mg", 0.6478, 0.2849, 0.7668], ["O", 0.9638, 0.9177, 0.6893], ["Mg", 0.8233, 0.8228, 0.6544], ["O", 0.354, 0.5295, 0.6823], ["O", 0.6584, 0.334, 0.965], ["O", 0.7704, 0.9782, 0.8038], ["Y", 0.0677, 0.6328, 0.824], ["O", 0.925, 0.1503, 0.865], ["O", 0.4294, 0.414, 0.8253], ["Mg", 0.8381, 0.4685, 0.882], ["O", 0.3627, 0.0129, 0.6812], ["O", 0.7857, 0.4299, 0.7423], ["O", 0.5019, 0.0108, 0.9627], ["Y", 0.9107, 0.8771, 0.812], ["O", 0.4896, 0.4958, 0.965], ["O", 0.9177, 0.7428, 0.7467], ["Mg", 0.6685, 0.2037, 0.9369], ["O", 0.1564, 0.8394, 0.6308], ["Mg", 0.8427, 0.9909, 0.7099], ["Mg", 0.6625, 0.5635, 0.8237], ["Y", 0.4575, 0.2996, 0.8669], ["O", 0.8704, 0.6294, 0.9091], ["O", 0.6224, 0.9744, 0.8541], ["O", 0.3191, 0.1615, 0.9637], ["Y", 0.065, 0.234, 0.7683], ["O", 0.6, 0.6453, 0.7904], ["O", 0.3349, 0.6528, 0.9629], ["O", 0.5887, 0.1255, 0.7376], ["Mg", 0.6921, 0.4927, 0.7123], ["O", 0.0488, 0.3009, 0.8105], ["O", 0.0199, 0.1938, 0.9197], ["Y", 0.2334, 0.4123, 0.8399], ["O", 0.3518, 0.7079, 0.7229], ["O", 0.831, 0.6653, 0.9659], ["O", 0.6791, 0.4767, 0.862], ["Mg", 0.5097, 0.1818, 0.6543], ["O", 0.1237, 0.7655, 0.8678], ["O", 0.303, 0.6457, 0.8418], ["O", 0.4989, 0.4954, 0.6308], ["O", 0.6872, 0.8449, 0.7344], ["O", 0.4435, 0.8475, 0.785], ["O", 0.0053, 0.5018, 0.6294], ["Mg", 0.9952, 0.6434, 0.6535], ["Mg", 0.4481, 0.4404, 0.7771], ["Mg", 0.9837, 0.3369, 0.9435], ["O", 0.0161, 0.3927, 0.6894], ["Mg", 0.9923, 0.8261, 0.8902], ["O", 0.6515, 0.6882, 0.677], ["Mg", 0.9205, 0.5831, 0.7669], ["Mg", 0.9912, 0.66, 0.945], ["Y", 0.838, 0.9831, 0.9369], ["Mg", 0.1924, 0.9475, 0.8464], ["Mg", 0.6863, 0.0192, 0.6476]]}, "structure_after_r2scan": {"lattice_angstrom": [[9.228, 5.328, 0.0], [-9.228, 5.328, 0.0], [0.0, 0.0, 46.108]], "sites_fractional": [["Si", 0.0022, 0.5009, 0.594], ["Si", 0.1646, 0.8355, 0.5946], ["Si", 0.0004, 0.0014, 0.5952], ["Si", 0.1682, 0.3341, 0.5948], ["Si", 0.3353, 0.6717, 0.5954], ["Si", 0.3356, 0.1707, 0.5953], ["Si", 0.5007, 0.499, 0.594], ["Si", 0.6685, 0.8359, 0.5931], ["Si", 0.503, 0.0034, 0.5943], ["Si", 0.6679, 0.3374, 0.5952], ["Si", 0.8369, 0.6696, 0.5937], ["Si", 0.8362, 0.1711, 0.5933], ["C", 0.1685, 0.6701, 0.5813], ["C", 0.3344, 0.0023, 0.582], ["C", 0.1681, 0.1675, 0.5815], ["C", 0.3348, 0.5032, 0.5817], ["C", 0.5013, 0.8362, 0.5807], ["C", 0.5005, 0.3341, 0.5806], ["C", 0.6677, 0.6674, 0.5809], ["C", 0.8353, 0.0024, 0.5806], ["C", 0.6677, 0.17, 0.5809], ["C", 0.8351, 0.5017, 0.5809], ["C", 0.0011, 0.8363, 0.5804], ["C", 0.0034, 0.3356, 0.5803], ["Si", 0.1671, 0.6674, 0.5401], ["Si", 0.3334, 0.0005, 0.5402], ["Si", 0.1668, 0.1666, 0.5402], ["Si", 0.3333, 0.5007, 0.5402], ["Si", 0.4999, 0.8338, 0.5398], ["Si", 0.4998, 0.3332, 0.5398], ["Si", 0.6667, 0.6665, 0.5398], ["Si", 0.8339, 0.0004, 0.5397], ["Si", 0.6665, 0.1673, 0.5399], ["Si", 0.8333, 0.5, 0.5399], ["Si", 0.0002, 0.8339, 0.5397], ["Si", 0.0007, 0.3337, 0.5397], ["C", 0.1667, 0.5, 0.5262], ["C", 0.3333, 0.8333, 0.5262], ["C", 0.1667, 1.0, 0.5262], ["C", 0.3333, 0.3333, 0.5262], ["C", 0.5, 0.6667, 0.5262], ["C", 0.5, 0.1667, 0.5262], ["C", 0.6667, 0.5, 0.5262], ["C", 0.8333, 0.8333, 0.5262], ["C", 0.6667, 1.0, 0.5262], ["C", 0.8333, 0.3333, 0.5262], ["C", 0.0, 0.6667, 0.5262], ["C", 0.0, 0.1667, 0.5262], ["Si", 0.1667, 0.5, 0.4851], ["Si", 0.3333, 0.8333, 0.4851], ["Si", 0.1667, 1.0, 0.4851], ["Si", 0.3333, 0.3333, 0.4851], ["Si", 0.5, 0.6667, 0.4851], ["Si", 0.5, 0.1667, 0.4851], ["Si", 0.6667, 0.5, 0.4851], ["Si", 0.8333, 0.8333, 0.4851], ["Si", 0.6667, 1.0, 0.4851], ["Si", 0.8333, 0.3333, 0.4851], ["Si", 0.0, 0.6667, 0.4851], ["Si", 0.0, 0.1667, 0.4851], ["C", 0.1667, 0.6667, 0.4715], ["C", 0.3333, 0.0, 0.4715], ["C", 0.1667, 0.1667, 0.4715], ["C", 0.3333, 0.5, 0.4715], ["C", 0.5, 0.8333, 0.4715], ["C", 0.5, 0.3333, 0.4715], ["C", 0.6667, 0.6667, 0.4715], ["C", 0.8333, 0.0, 0.4715], ["C", 0.6667, 0.1667, 0.4715], ["C", 0.8333, 0.5, 0.4715], ["C", 0.0, 0.8333, 0.4715], ["C", 0.0, 0.3333, 0.4715], ["Si", 0.1667, 0.6667, 0.4305], ["Si", 0.3333, 0.0, 0.4305], ["Si", 0.1667, 0.1667, 0.4305], ["Si", 0.3333, 0.5, 0.4305], ["Si", 0.5, 0.8333, 0.4305], ["Si", 0.5, 0.3333, 0.4305], ["Si", 0.6667, 0.6667, 0.4305], ["Si", 0.8333, 0.0, 0.4305], ["Si", 0.6667, 0.1667, 0.4305], ["Si", 0.8333, 0.5, 0.4305], ["Si", 0.0, 0.8333, 0.4305], ["Si", 0.0, 0.3333, 0.4305], ["C", 1.0, 0.5, 0.417], ["C", 0.1667, 0.8333, 0.417], ["C", 0.0, 0.0, 0.417], ["C", 0.1667, 0.3333, 0.417], ["C", 0.3333, 0.6667, 0.417], ["C", 0.3333, 0.1667, 0.417], ["C", 0.5, 0.5, 0.417], ["C", 0.6667, 0.8333, 0.417], ["C", 0.5, 1.0, 0.417], ["C", 0.6667, 0.3333, 0.417], ["C", 0.8333, 0.6667, 0.417], ["C", 0.8333, 0.1667, 0.417], ["Si", 1.0, 0.5, 0.3759], ["Si", 0.1667, 0.8333, 0.3759], ["Si", 0.0, 0.0, 0.3759], ["Si", 0.1667, 0.3333, 0.3759], ["Si", 0.3333, 0.6667, 0.3759], ["Si", 0.3333, 0.1667, 0.3759], ["Si", 0.5, 0.5, 0.3759], ["Si", 0.6667, 0.8333, 0.3759], ["Si", 0.5, 1.0, 0.3759], ["Si", 0.6667, 0.3333, 0.3759], ["Si", 0.8333, 0.6667, 0.3759], ["Si", 0.8333, 0.1667, 0.3759], ["C", 0.1667, 0.6667, 0.3622], ["C", 0.3333, 0.0, 0.3622], ["C", 0.1667, 0.1667, 0.3622], ["C", 0.3333, 0.5, 0.3622], ["C", 0.5, 0.8333, 0.3622], ["C", 0.5, 0.3333, 0.3622], ["C", 0.6667, 0.6667, 0.3622], ["C", 0.8333, 0.0, 0.3622], ["C", 0.6667, 0.1667, 0.3622], ["C", 0.8333, 0.5, 0.3622], ["C", 0.0, 0.8333, 0.3622], ["C", 0.0, 0.3333, 0.3622], ["H", 0.1667, 0.6667, 0.339], ["H", 0.3333, 0.0, 0.339], ["H", 0.1667, 0.1667, 0.339], ["H", 0.3333, 0.5, 0.339], ["H", 0.5, 0.8333, 0.339], ["H", 0.5, 0.3333, 0.339], ["H", 0.6667, 0.6667, 0.339], ["H", 0.8333, 0.0, 0.339], ["H", 0.6667, 0.1667, 0.339], ["H", 0.8333, 0.5, 0.339], ["H", 0.0, 0.8333, 0.339], ["H", 0.0, 0.3333, 0.339], ["Si", 0.9979, 0.4969, 0.0001], ["Si", 0.1657, 0.8295, 0.9991], ["Si", 0.9976, 0.9952, 0.0015], ["Si", 0.1664, 0.331, 0.0003], ["Si", 0.3302, 0.6602, 0.9994], ["Si", 0.3315, 0.1645, 0.9991], ["Si", 0.4975, 0.4973, 0.0007], ["Si", 0.6617, 0.8302, 0.9994], ["Si", 0.4996, 0.001, 0.9995], ["Si", 0.6649, 0.3311, 0.0005], ["Si", 0.8322, 0.6652, 0.0011], ["Si", 0.8295, 0.1628, 0.9994], ["C", 0.1657, 0.6637, 0.0132], ["C", 0.332, 0.9982, 0.0126], ["C", 0.1656, 0.1644, 0.0136], ["C", 0.3314, 0.497, 0.014], ["C", 0.4962, 0.8314, 0.0127], ["C", 0.4978, 0.3305, 0.0135], ["C", 0.6647, 0.6657, 0.0134], ["C", 0.8297, 0.9965, 0.0133], ["C", 0.6654, 0.1648, 0.0135], ["C", 0.8317, 0.4976, 0.014], ["C", 0.0003, 0.8305, 0.014], ["C", 0.9979, 0.3295, 0.013], ["Si", 0.1667, 0.6663, 0.0543], ["Si", 0.333, 0.9996, 0.0541], ["Si", 0.1668, 0.1666, 0.0546], ["Si", 0.3328, 0.4995, 0.0547], ["Si", 0.499, 0.833, 0.0542], ["Si", 0.4993, 0.3326, 0.0545], ["Si", 0.6663, 0.6668, 0.0545], ["Si", 0.8322, 0.9994, 0.0545], ["Si", 0.6664, 0.1663, 0.0545], ["Si", 0.833, 0.4995, 0.0547], ["Si", 0.0004, 0.8327, 0.0547], ["Si", 0.9995, 0.3325, 0.0543], ["C", 0.1667, 0.5, 0.0681], ["C", 0.3333, 0.8333, 0.0681], ["C", 0.1667, 1.0, 0.0681], ["C", 0.3333, 0.3333, 0.0681], ["C", 0.5, 0.6667, 0.0681], ["C", 0.5, 0.1667, 0.0681], ["C", 0.6667, 0.5, 0.0681], ["C", 0.8333, 0.8333, 0.0681], ["C", 0.6667, 1.0, 0.0681], ["C", 0.8333, 0.3333, 0.0681], ["C", 0.0, 0.6667, 0.0681], ["C", 0.0, 0.1667, 0.0681], ["Si", 0.1667, 0.5, 0.1092], ["Si", 0.3333, 0.8333, 0.1092], ["Si", 0.1667, 1.0, 0.1092], ["Si", 0.3333, 0.3333, 0.1092], ["Si", 0.5, 0.6667, 0.1092], ["Si", 0.5, 0.1667, 0.1092], ["Si", 0.6667, 0.5, 0.1092], ["Si", 0.8333, 0.8333, 0.1092], ["Si", 0.6667, 1.0, 0.1092], ["Si", 0.8333, 0.3333, 0.1092], ["Si", 0.0, 0.6667, 0.1092], ["Si", 0.0, 0.1667, 0.1092], ["C", 0.1667, 0.6667, 0.1229], ["C", 0.3333, 0.0, 0.1229], ["C", 0.1667, 0.1667, 0.1229], ["C", 0.3333, 0.5, 0.1229], ["C", 0.5, 0.8333, 0.1229], ["C", 0.5, 0.3333, 0.1229], ["C", 0.6667, 0.6667, 0.1229], ["C", 0.8333, 0.0, 0.1229], ["C", 0.6667, 0.1667, 0.1229], ["C", 0.8333, 0.5, 0.1229], ["C", 0.0, 0.8333, 0.1229], ["C", 0.0, 0.3333, 0.1229], ["Si", 0.1667, 0.6667, 0.1638], ["Si", 0.3333, 0.0, 0.1638], ["Si", 0.1667, 0.1667, 0.1638], ["Si", 0.3333, 0.5, 0.1638], ["Si", 0.5, 0.8333, 0.1638], ["Si", 0.5, 0.3333, 0.1638], ["Si", 0.6667, 0.6667, 0.1638], ["Si", 0.8333, 0.0, 0.1638], ["Si", 0.6667, 0.1667, 0.1638], ["Si", 0.8333, 0.5, 0.1638], ["Si", 0.0, 0.8333, 0.1638], ["Si", 0.0, 0.3333, 0.1638], ["C", 1.0, 0.5, 0.1774], ["C", 0.1667, 0.8333, 0.1774], ["C", 0.0, 0.0, 0.1774], ["C", 0.1667, 0.3333, 0.1774], ["C", 0.3333, 0.6667, 0.1774], ["C", 0.3333, 0.1667, 0.1774], ["C", 0.5, 0.5, 0.1774], ["C", 0.6667, 0.8333, 0.1774], ["C", 0.5, 1.0, 0.1774], ["C", 0.6667, 0.3333, 0.1774], ["C", 0.8333, 0.6667, 0.1774], ["C", 0.8333, 0.1667, 0.1774], ["Si", 1.0, 0.5, 0.2184], ["Si", 0.1667, 0.8333, 0.2184], ["Si", 0.0, 0.0, 0.2184], ["Si", 0.1667, 0.3333, 0.2184], ["Si", 0.3333, 0.6667, 0.2184], ["Si", 0.3333, 0.1667, 0.2184], ["Si", 0.5, 0.5, 0.2184], ["Si", 0.6667, 0.8333, 0.2184], ["Si", 0.5, 1.0, 0.2184], ["Si", 0.6667, 0.3333, 0.2184], ["Si", 0.8333, 0.6667, 0.2184], ["Si", 0.8333, 0.1667, 0.2184], ["C", 0.1667, 0.6667, 0.2321], ["C", 0.3333, 0.0, 0.2321], ["C", 0.1667, 0.1667, 0.2321], ["C", 0.3333, 0.5, 0.2321], ["C", 0.5, 0.8333, 0.2321], ["C", 0.5, 0.3333, 0.2321], ["C", 0.6667, 0.6667, 0.2321], ["C", 0.8333, 0.0, 0.2321], ["C", 0.6667, 0.1667, 0.2321], ["C", 0.8333, 0.5, 0.2321], ["C", 0.0, 0.8333, 0.2321], ["C", 0.0, 0.3333, 0.2321], ["H", 0.1667, 0.6667, 0.2553], ["H", 0.3333, 0.0, 0.2553], ["H", 0.1667, 0.1667, 0.2553], ["H", 0.3333, 0.5, 0.2553], ["H", 0.5, 0.8333, 0.2553], ["H", 0.5, 0.3333, 0.2553], ["H", 0.6667, 0.6667, 0.2553], ["H", 0.8333, 0.0, 0.2553], ["H", 0.6667, 0.1667, 0.2553], ["H", 0.8333, 0.5, 0.2553], ["H", 0.0, 0.8333, 0.2553], ["H", 0.0, 0.3333, 0.2553], ["O", 0.9551, 0.4073, 0.8522], ["Y", 0.8029, 0.2357, 0.7089], ["O", 0.5583, 0.5006, 0.7301], ["O", 0.0464, 0.004, 0.7771], ["O", 0.1424, 0.9962, 0.9109], ["Mg", 0.4781, 0.8279, 0.9457], ["O", 0.8063, 0.8316, 0.9005], ["Mg", 0.6916, 0.63, 0.8821], ["O", 0.843, 0.5699, 0.6827], ["O", 0.397, 0.8427, 0.9079], ["Mg", 0.7165, 0.671, 0.7532], ["O", 0.5187, 0.5044, 0.9058], ["O", 0.997, 0.4948, 0.9647], ["O", 0.1692, 0.8592, 0.8063], ["Mg", 0.3265, 0.3527, 0.6548], ["Mg", 0.5409, 0.6749, 0.709], ["Mg", 0.3, 0.6291, 0.7629], ["O", 0.9965, 0.9924, 0.9662], ["O", 0.1657, 0.4891, 0.9056], ["Mg", 0.312, 0.8385, 0.7131], ["O", 0.2818, 0.9396, 0.7445], ["O", 0.884, 0.1271, 0.7402], ["Y", 0.8304, 0.1734, 0.828], ["Mg", 0.25, 0.6717, 0.8831], ["Y", 0.5413, 0.7616, 0.8229], ["O", 0.1672, 0.33, 0.6303], ["Mg", 0.9766, 0.7322, 0.7056], ["Y", 0.6703, 0.9684, 0.7635], ["Mg", 0.1516, 0.1445, 0.9442], ["O", 0.8735, 0.6081, 0.8069], ["Mg", 0.1987, 0.5528, 0.6935], ["O", 0.1695, 0.3297, 0.9642], ["Y", 0.3237, 0.9947, 0.9316], ["Y", 0.4048, 0.011, 0.7928], ["Mg", 0.6861, 0.5233, 0.6533], ["O", 0.3482, 0.6894, 0.6313], ["O", 0.2914, 0.2227, 0.6923], ["O", 0.5073, 0.0057, 0.631], ["Y", 0.6649, 0.4979, 0.9385], ["O", 0.6589, 0.3426, 0.6305], ["O", 0.4603, 0.2323, 0.7691], ["O", 0.654, 0.1405, 0.7982], ["O", 0.1518, 0.7147, 0.6852], ["O", 0.8384, 0.1758, 0.6285], ["Y", 0.1687, 0.0216, 0.6636], ["O", 0.5147, 0.1565, 0.9051], ["Mg", 0.499, 0.9997, 0.876], ["Mg", 0.106, 0.8713, 0.7648], ["Mg", 0.3198, 0.8392, 0.6514], ["O", 0.7512, 0.0362, 0.6853], ["Y", 0.4262, 0.1486, 0.7213], ["O", 0.402, 0.065, 0.8457], ["Mg", 0.4974, 0.6551, 0.6499], ["O", 0.1652, 0.8222, 0.9633], ["Mg", 0.3488, 0.3991, 0.7165], ["O", 0.2562, 0.2753, 0.8737], ["O", 0.8405, 0.3126, 0.9119], ["O", 0.8438, 0.6741, 0.6294], ["O", 0.6679, 0.8377, 0.629], ["O", 0.1118, 0.5779, 0.779], ["O", 0.6105, 0.2748, 0.6912], ["O", 0.016, 0.9323, 0.8538], ["Mg", 0.9912, 0.3067, 0.8874], ["Mg", 0.7872, 0.9194, 0.8647], ["O", 0.7089, 0.7243, 0.8449], ["O", 0.9971, 0.9917, 0.6307], ["Mg", 0.0022, 0.3309, 0.6486], ["O", 0.823, 0.1602, 0.9633], ["O", 0.2843, 0.4098, 0.7571], ["O", 0.6522, 0.8349, 0.9633], ["O", 0.3406, 0.1778, 0.6317], ["Mg", 0.0783, 0.1008, 0.8827], ["Y", 0.3323, 0.4862, 0.9315], ["Mg", 0.6555, 0.2585, 0.7672], ["O", 0.972, 0.9021, 0.6891], ["Mg", 0.8284, 0.8296, 0.6535], ["O", 0.3598, 0.5151, 0.6819], ["O", 0.6615, 0.3286, 0.9648], ["O", 0.7745, 0.953, 0.8054], ["Y", 0.0785, 0.6141, 0.8243], ["O", 0.9225, 0.127, 0.8653], ["O", 0.4371, 0.3954, 0.8238], ["Mg", 0.8451, 0.4516, 0.8819], ["O", 0.3615, 0.9948, 0.6814], ["O", 0.7965, 0.4021, 0.7428], ["O", 0.5044, 0.0072, 0.963], ["Y", 0.9112, 0.8492, 0.8114], ["O", 0.4962, 0.4961, 0.9653], ["O", 0.9251, 0.7168, 0.7465], ["Mg", 0.6738, 0.196, 0.9374], ["O", 0.1589, 0.8355, 0.6308], ["Mg", 0.8469, 0.964, 0.7105], ["Mg", 0.6692, 0.5387, 0.8236], ["Y", 0.4601, 0.2796, 0.8673], ["O", 0.872, 0.6133, 0.9087], ["O", 0.6194, 0.9449, 0.8547], ["O", 0.3223, 0.1576, 0.9633], ["Y", 0.0738, 0.2093, 0.7672], ["O", 0.6141, 0.6242, 0.7896], ["O", 0.3376, 0.6516, 0.9636], ["O", 0.5918, 0.0942, 0.7391], ["Mg", 0.7042, 0.4597, 0.7121], ["O", 0.0509, 0.273, 0.809], ["O", 0.0241, 0.1815, 0.9189], ["Y", 0.2389, 0.3892, 0.8373], ["O", 0.3568, 0.6886, 0.7225], ["O", 0.8345, 0.6622, 0.9656], ["O", 0.6822, 0.4539, 0.8621], ["Mg", 0.5159, 0.1765, 0.6543], ["O", 0.1264, 0.7462, 0.8679], ["O", 0.3059, 0.6215, 0.8427], ["O", 0.5, 0.4937, 0.63], ["O", 0.6926, 0.8185, 0.7348], ["O", 0.4494, 0.821, 0.7854], ["O", 0.0069, 0.4968, 0.6292], ["Mg", 0.9952, 0.6369, 0.6527], ["Mg", 0.458, 0.418, 0.7773], ["Mg", 0.9911, 0.3342, 0.9425], ["O", 0.0178, 0.3716, 0.6895], ["Mg", 0.9948, 0.8098, 0.89], ["O", 0.6566, 0.6854, 0.6751], ["Mg", 0.9288, 0.5579, 0.7672], ["Mg", 0.9948, 0.6547, 0.9451], ["Y", 0.8403, 0.9746, 0.9359], ["Mg", 0.1958, 0.9284, 0.8463], ["Mg", 0.6862, 0.0119, 0.6472]]}, "definitions": "The barrier for holes is the channel's valence edge less the insulator's, and that for electrons is the insulator's conduction edge less the channel's. By our own rule, the glass's valence edge passes over one filled level for every 20 anions, which in oxides usually puts it 0.2 to 0.7 eV under the highest, and with nitrogen can put it further. Its conduction edge passes over up to as many empty levels that are spread over fewer than ten atoms.", "run_times": ["r²SCAN and HSE06 on the channel's crystal (8 atoms): 8 s on 16 vCPUs (Intel Xeon).", "melt, quench and vibrations of the glass with PET-MAD, 6 runs (116 atoms): 1,567 to 2,259 s each on 4 vCPUs (AMD EPYC).", "r²SCAN relaxation of the glass in the DFT code, 6 runs (116 atoms): 139 to 597 s each on 16 vCPUs (AMD EPYC, Intel Xeon).", "levels of the glass in the DFT code, once with HSE06 and twice with dielectric-dependent PBE0, 6 runs (116 atoms): 293 to 658 s each on 16 vCPUs (AMD EPYC, Intel Xeon).", "melt and quench of the insulator on the channel with PET-MAD, 10 runs (294 atoms): 910 to 2,011 s each on 16 vCPUs (AMD EPYC, Intel Xeon).", "r²SCAN relaxation of the stack in the DFT code, 10 runs (390 atoms): 191 to 438 s each on 16 vCPUs (AMD EPYC, Intel Xeon)."]}